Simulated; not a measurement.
{"formula": "Mn2As2O7", "space_group": "C2/m", "property": "magnetocrystalline anisotropy and orbital moments", "method": {"name": "r²SCAN with spin–orbit coupling, in the projected form, by second variation", "program": "dft", "known_error": "On insulators with first-row d³ or high-spin d⁵ ions in our tests, it missed the measured anisotropy by up to 0.35 meV per magnetic atom. On eight of those in the DFT code, second variation missed by up to 0.13 meV, which was half of that crystal's measured value, and gave the wrong sign for one with a tiny anisotropy. r²SCAN has no unique form for spins that can tilt. On 60 random magnets with small cells, in the DFT code but with older PAW data and coarser k-meshes, the spin–orbit part in its multicollinear form, which we trust less, differed from the projected form's by a median of 21%, and had the other sign for 6. In the projected form, second variation came within 10% of self-consistent runs for 56 of the 58 of those that had both."}, "notes": ["These values belong to the calculated collinear order, which may well not be the real one, and another order would have others.", "Spin–orbit coupling is added to the collinear state by second variation. In r²SCAN the spin moments within atomic spheres are Mn ±4.21 μB. This calculation leaves out the U, so its moments and gap differ from the ground state's. Without spin–orbit coupling, and on a rough k-mesh, the gap is about 1.8 eV.", "The anisotropy is for 0 K, and includes the dipolar energy.", "The remaining notes are on the crystal's structure and ground state.", "In our tests on oxides of divalent Mn or Ni, the gap in r²SCAN with a U was mostly too narrow, by up to 1.8 eV.", "r²SCAN+U can choose the wrong magnetic order, or give one to a crystal that really has none."], "caution": "Some of these results are doubtful; see the notes after them.", "structure": {"cell": {"a": 6.78, "b": 8.774, "c": 4.822, "beta": 102.72}, "sites": [["Mn", "4g", 0, 0.3069, 0], ["As", "4i", 0.2308, 0, 0.4055], ["O", "2c", 0, 0, 0.5], ["O", "4i", 0.3949, 0, 0.7213], ["O", "8j", 0.2346, 0.1592, 0.2149]], "relaxed_in": "r²SCAN+U (U = 1.7 eV on Mn)", "starting_structure": "a measured one from the Crystallography Open Database"}, "values": {"anisotropy_constant_MJ_per_m3": 0.036, "anisotropy_energy_meV_per_magnetic_atom": 0.016, "easy_axis": "[0.42 0 1]", "hard_axis": "[1 0 −0.59]", "direction_is_clear_of_the_known_error": false}, "ground_state": {"method": "r²SCAN+U", "program": "dft", "energy_above_hull_meV_per_atom": 0, "magnetic_order": "antiferromagnetic"}, "notes_on_the_results": {"notes": ["In the calculated order, spins are opposed in all of the Mn–Mn pairs at 3.39 Å and in all at 3.53 Å. The real crystal's pattern can be another.", "The easiest direction comes out as [0.42 0 1]. Spins along b cost 0.0156 meV per magnetic atom more, and along [1 0 −0.59], the hardest, 0.0603. The barrier between the first two is K = 0.0358 MJ/m³, to within about 0.0001 from the k-points and their smearing. K is less than semilocal functionals usually miss by in an insulator, so which direction is easier isn't settled.", "In meV per magnetic atom, the energy along b less that along [0.42 0 1] is made of −0.0128 from spin–orbit coupling in second variation and +0.0284 from the dipolar fields between the atoms (without a sample's shape). Half the change in each element's spin–orbit energy is Mn −0.0073, As −0.0049, O −0.0006. That splits what two elements cause together equally between them, and would add up to the first part if second order were exact.", "Orbital moments projected on orthogonalised (Löwdin) atomic orbitals are all under 0.002 μB.", "The dipolar part is summed over the spin density of the run without spin–orbit coupling. It leaves out each atom's field on itself, taking an atom to be all the points that lie nearest to it. With touching spheres as the atoms, it would be +0.0306 meV per magnetic atom, in place of +0.0284.", "In its projected form, r²SCAN sees the spin density only along the direction that is being tested, so a tilt of the spins away from that direction has no exchange field.", "The finest k-mesh has 360 points, with a smearing of 0.05 eV. The directions are compared by their free energies at that smearing. The PAW data and the cutoff, of 594 eV, are the defaults of the DFT code.", "The remaining notes are on the crystal's structure and ground state.", "In rougher runs, whose k-points may differ, another magnetic order has nearly the lowest one's energy, and a gap in r²SCAN+U that is about 0.3 eV narrower."]}, "run_times": {"this_property": ["r²SCAN single point (22 atoms, 45 k-points, spin-polarised): 40 s on 4 vCPUs (Intel Xeon).", "NumPy and SciPy, dipolar sum over the spin density: 31 s on 4 vCPUs (Intel Xeon).", "r²SCAN single point with force-theorem magnetic anisotropy, continued from the converged state (22 atoms, 45 k-points, 360-point k-mesh for the non-self-consistent bands, spin-polarised): 5.5 min on 4 vCPUs (Intel Xeon).", "Together these used 27 vCPU-minutes."]}}